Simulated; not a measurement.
{"material": "A monolayer of SnGeSeTe (Ge and Te above, Sn and Se below), of SnS's type", "series": ["Monolayers of SnS's type, with X and Te above, Sn and Se below: the element X changes", "Monolayers of SnS's type, with Ge and Te above, X and Se below: the element X changes", "Monolayers of SnS's type, with Ge and X above, Sn and Se below: the element X changes", "Monolayers of SnS's type, with Ge and Te above, Sn and X below: the element X changes"], "method": "Plane-wave PAW DFT in VASP, with static nuclei and a dipole correction, for a free-standing layer. It's relaxed in r²SCAN+rVV10 at 600 eV and 10×10 k-points, and everything is relaxed again in each of r²SCAN, PBEsol and LDA. In PBEsol, in which some of its forms have small gaps, the energies of its path and forms are instead from single points on those structures, with 20×20 k-points. The polar form's lattice is relaxed. HSE06 gives single points on the r²SCAN+rVV10 structures, at 350 eV and 8×8 k-points. Levels are generalised Kohn–Sham ones, on the mesh and the lines of symmetry, or for HSE06 on its mesh and at the main method's edges and valleys. Spin–orbit coupling is left out unless it's named, and starts with spin were tried in r²SCAN+rVV10. The layer's type of structure is assumed, and it may never have been made in that form. The polar form is tested by shaking it and relaxing it again without symmetry, in one cell. A reversal is the same in every cell, on the polar form's lattice. Its path is a climbing-image elastic band without symmetry, by way of the lowest of several forms that lie midway between the polarities. Any other of those that lies under that band's top gets a band too, and the lowest top, to within 1%, is the barrier. It's tested for a lower way beside it, by its curvatures or, if it's a midway form, by a shake. HSE06's barrier is only the highest of its energies at the summits and wells of r²SCAN+rVV10's path, and not its own saddle's. Real layers switch by nuclei and moving walls, so the barrier gives no coercive field or Curie temperature. The FFT grids are set by hand, so that compared runs share them, and VASP warns wherever one is under its accurate size.", "definitions": "The layer has two puckered planes, in a rectangular cell of 4 atoms. Its polar shift is the metals' along x (armchair), against the chalcogens that they face across the layer. The polarisation is the dipole per area, from Berry phases on the straight way from no shift, and the effective charge is a metal's share of that dipole over the shift. The potential's step is the electrostatic potential in the vacuum above less that below, and so is positive where the dipole points up. An electron's vacuum level is that much higher below than above. The barrier is the top of the path over the polar form, with that form's lattice held. A free lattice could instead turn its polar axis by way of the form with the shift along the diagonal, which lies far lower.", "known_errors": ["Against measurements, r²SCAN+rVV10's mean absolute error, as a share of their mean, is 0.4% for lattice constants (16 values; 8% in changes between like cases, with 15 of 16 the right way; mark met); 21% for polar displacements in the types of NbOI₂ and CuInP₂S₆ (8 values, mostly too low; 33% in changes between like cases, with 5 of 5 the right way; mark missed); 5% for the metals' pairing in NbOI₂'s type (3 values, mostly too high; 16% in changes between like cases, with 3 of 3 the right way; mark met); and it's right on whether one cell is polar, antipolar or centred for 17 of 17 compounds (mark met). The marks are our own, and were set beforehand. Nearly all those measurements are of bulk crystals, and some at room temperature. They don't include the lattices of SnS, SnSe, GeS or GeSe, on which the methods differ far more.", "Polarisations and barriers weren't checked against measurements. In an early sample of these monolayers, r²SCAN+rVV10's barriers differ from the RPA's by 4.6% (4 cases, mostly above, and 8% at worst). A barrier depends steeply on the lattice. Repeats with other shakes and four times the search found no lower form, and moved the relaxed barriers by up to 0.2 meV a cell in SnS, GeSe and In₂Se₃, and 2.5 meV (0.9%) in CuInP₂S₆.", "In an early sample, Quantum ESPRESSO differs from VASP by 0.1% (2 cases, mostly below, and 0.8% at worst) in the polarisation, and 3.0% (2 cases, and 47% at worst) in the barrier. Each such percentage is the sum of the differences' sizes over the sum of the values'. A later case can differ by more than the sample's worst.", "Band edges and gaps weren't checked against measurements. These methods' gaps, HSE06's included, are usually under a free layer's quasiparticle gap."], "doubts": ["Some of these results are doubtful; see the notes after them."], "verdict": {"r²SCAN+rVV10": "The polar form is a local minimum.", "r²SCAN": "The polar form is a local minimum.", "PBEsol": "The polar form is a local minimum.", "methods_agree_on_whether_it_has_a_stable_polar_form": "too close to tell in some"}, "form_relaxed_from_a_polar_start": {"r²SCAN+rVV10": {"lattice_A": [4.477, 4.184], "thickness_A": 2.87}, "r²SCAN": {"lattice_A": [4.595, 4.173], "thickness_A": 2.86}, "PBEsol": {"lattice_A": [4.242, 4.207], "thickness_A": 2.88}, "r²SCAN+rVV10_bonds_A": ["Sn: 2 Se at 2.81, 1 Te at 2.90, 2 Se at 3.34", "Ge: 1 Se at 2.51, 2 Te at 2.83, 2 Te at 3.34"], "effective_charge_e": {"r²SCAN+rVV10": 5.7, "r²SCAN": 5.3, "PBEsol": 6.7, "HSE06": 5.5}, "potential's_step_V": {"r²SCAN+rVV10": -0.34, "r²SCAN": -0.339, "PBEsol": -0.326, "HSE06": -0.379}, "gap_eV": {"r²SCAN+rVV10": 0.989, "r²SCAN": 1.108, "PBEsol": 0.551, "PBEsol with spin–orbit coupling": 0.486, "HSE06": 1.205}, "valence_and_conduction_edges_against_the_vacuum_above_eV": {"r²SCAN+rVV10": [-4.576, -3.588], "r²SCAN": [-4.657, -3.55], "PBEsol": [-4.331, -3.78], "PBEsol with spin–orbit coupling": [-4.27, -3.784], "HSE06": [-4.687, -3.482]}, "their_places": {"r²SCAN+rVV10": ["0.80 of the way from Γ to X", "0.11 of the way from Y to S"], "PBEsol with spin–orbit coupling": ["0.80 of the way from Γ to X", "0.11 of the way from Y to S"], "HSE06": ["0.80 of the way from Γ to X", "0.11 of the way from Y to S"]}}, "other_forms'_energies_on_that_lattice_meV_per_cell": {"with the shift turned along y": {"r²SCAN+rVV10": 85.46, "r²SCAN": 157.74}, "with the cell's two metals shifted opposite ways": {"r²SCAN+rVV10": "relaxes to the polar form", "r²SCAN": 121.59, "PBEsol": "relaxes to no shift"}, "relaxed from a start with the two planes slid opposite ways, and the metals close together between the chalcogens": {"r²SCAN+rVV10": 70.12, "r²SCAN": 38.89, "PBEsol": 217.9}}, "other_forms'_energies_on_their_own_lattices_meV_per_cell": {"with the shift along the diagonal": {"r²SCAN+rVV10": 19.92, "r²SCAN": 31.49, "PBEsol": 0.4}}, "reversal_with_the_lattice_held": {"barrier_meV_per_cell": {"r²SCAN+rVV10": 85.46, "r²SCAN": 142.23, "HSE06": 83.2}, "methods_agree_that_the_top_is_above_the_polar_form": "yes", "route": {"r²SCAN+rVV10": "By the form with the shift turned along y, which is its top to within 0.5 meV.", "r²SCAN": "Relaxed along its whole length. At its top the upper and lower metals' shifts are 0.08 and −0.32 Å along x, and their mean is 0.11 Å along y.", "PBEsol": "By the form with the shift turned along y, which is its top to within 0.5 meV."}, "r²SCAN+rVV10_path": {"note": "The second half is the first one's image.", "distance_over_all_atoms_A": [0.0, 0.09, 0.18, 0.29, 0.36, 0.48], "energy_meV_per_cell": [0.0, 8.5, 32.5, 61.4, 77.5, 85.5], "bonds_at_the_top_A": ["Sn: 1 Te at 2.88, 2 Se at 2.91, 2 Se at 3.23", "Ge: 1 Se at 2.49, 2 Te at 2.92, 2 Te at 3.24"], "largest_force_left_at_the_top_eV_per_A": 0.002}}, "other_forms_in_larger_cells": {"search": "The learned potential PET-MAD relaxed 96 shaken starts in cells of 1×1, 2×1, 1×2, 3×1 and 2×2, on the polar form's lattice. It found no other form lower than 10 meV an atom above the polar one."}, "r²SCAN+rVV10_structure_relaxed_from_a_polar_start": {"cell_A": [[4.4769, 0.0, 0.0], [0.0, 4.1839, 0.0], [0.0, 0.0, 17.0]], "fractional_positions": {"Ge": "0.0734 0.0000 0.5715", "Sn": "0.5973 0.5000 0.4160", "Te": "0.4948 0.5000 0.5847", "Se": "0.0162 0.0000 0.4248"}}, "notes_on_the_results": {"doubts": ["In LDA the polar well is so shallow that twice as many k-points along each side change its depth by over a third. So no structure, polarisation, energies or bands are given in LDA."]}, "run_times": ["r²SCAN+rVV10 relaxation in VASP, 10 runs (4 atoms): 359 to 1,428 s each on 16 vCPUs (AMD EPYC, Intel Xeon).", "r²SCAN+rVV10 single point and bands in VASP (4 atoms): 270 s on 32 vCPUs (AMD EPYC).", "r²SCAN+rVV10 relaxation in VASP (4 atoms): 494 s on 8 vCPUs (Intel Xeon).", "r²SCAN+rVV10 elastic band in VASP (4 atoms): 1,248 s on 32 vCPUs (Intel Xeon).", "r²SCAN+rVV10 Berry phases in VASP (4 atoms): 386 s on 32 vCPUs (AMD EPYC).", "r²SCAN relaxation in VASP, 10 runs (4 atoms): 146 to 640 s each on 16 vCPUs (AMD EPYC, Intel Xeon).", "r²SCAN single point and bands in VASP (4 atoms): 122 s on 32 vCPUs (AMD EPYC).", "r²SCAN relaxation in VASP (4 atoms): 480 s on 8 vCPUs (Intel Xeon).", "r²SCAN elastic band in VASP, 2 runs (4 atoms): 1,116 to 1,835 s each on 32 vCPUs (AMD EPYC).", "r²SCAN Berry phases in VASP (4 atoms): 513 s on 32 vCPUs (AMD EPYC).", "PBEsol relaxation in VASP, 8 runs (4 atoms): 87 to 733 s each on 8 vCPUs (AMD EPYC, Intel Xeon).", "PBEsol single point and bands in VASP (4 atoms): 119 s on 16 vCPUs (AMD EPYC).", "PBEsol single point and bands with spin–orbit coupling in VASP (4 atoms): 325 s on 32 vCPUs (AMD EPYC).", "PBEsol relaxation in VASP, 2 runs (4 atoms): 581 to 652 s each on 16 vCPUs (AMD EPYC).", "PBEsol elastic band in VASP (4 atoms): 1,323 s on 32 vCPUs (AMD EPYC).", "PBEsol Berry phases in VASP (4 atoms): 303 s on 16 vCPUs (AMD EPYC).", "PBEsol single points in VASP, 8 runs (4 atoms): 86 to 257 s each on 16 vCPUs (AMD EPYC, Intel Xeon).", "PBEsol single points in VASP, 5 runs (4 atoms): 83 to 95 s each on 32 vCPUs (AMD EPYC, Intel Xeon).", "LDA relaxation in VASP, 8 runs (4 atoms): 107 to 625 s each on 8 vCPUs (AMD EPYC, Intel Xeon).", "LDA single point and bands in VASP (4 atoms): 83 s on 16 vCPUs (Intel Xeon).", "LDA relaxation in VASP, 2 runs (4 atoms): 342 to 447 s each on 16 vCPUs (AMD EPYC, Intel Xeon).", "LDA elastic band in VASP (4 atoms): 600 s on 32 vCPUs (AMD EPYC).", "LDA Berry phases in VASP (4 atoms): 282 s on 16 vCPUs (AMD EPYC).", "LDA single points in VASP, 8 runs (4 atoms): 74 to 124 s each on 16 vCPUs (AMD EPYC, Intel Xeon).", "LDA single points in VASP, 5 runs (4 atoms): 84 to 98 s each on 32 vCPUs (AMD EPYC, Intel Xeon).", "HSE06 single point in VASP, 3 runs (4 atoms): 931 to 1,899 s each on 32 vCPUs (AMD EPYC, Intel Xeon).", "r²SCAN+rVV10 single points with spin in VASP, 2 runs (4 atoms): 562 to 636 s each on 16 vCPUs (AMD EPYC, Intel Xeon).", "HSE06 Berry phases in VASP (4 atoms): 1,409 s on 16 vCPUs (AMD EPYC).", "a search for other forms with the learned potential PET-MAD (16 atoms): 66 s on 16 vCPUs (AMD EPYC)."]}